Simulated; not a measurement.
{"material": "amorphous Al₅₄Y₃₂Sr₁₄ oxide", "nominal_atomic_percent": {"Al": 22.22, "O": 58.85, "Sr": 5.76, "Y": 13.17}, "how_its_cells_were_made": "The learned potential PET-MAD-S 1.6 cooled 6 melts of about 102 atoms (starting temperature 3800 to 4200 K) at 83 to 92 K/ps, with its pressure corrected to DFT's, to 45% of their starting temperature, and then to 300 K in a few ps. VASP, in r²SCAN+rVV10 without spin, then relaxed each glass's atoms and volume at 0 K. Springs kept the hot anions from pairing. So fast a quench leaves more disorder than a real glass has, and the composition may really crystallise or unmix.", "cell": "Number 4 of 6. One cell's values scatter about the glass's.", "atoms_in_the_cell": {"Al": 22, "O": 59, "Sr": 5, "Y": 14}, "structure": {"method": "A learned potential's quench, last relaxed in r²SCAN+rVV10 by our DFT code.", "cubic_cell_side_angstrom": 11.16, "positions_angstrom": {"Al": [[8.29, 9.65, 5.41], [3.36, 9.08, 8.1], [6.81, 5.13, 10.78], [0.03, 3.4, 8.92], [8.49, 8.52, 2.59], [5.76, 8.87, 3.69], [1.7, 1.81, 4.66], [7.5, 0.09, 9.22], [3.34, 7.81, 10.98], [9.37, 5.42, 9.29], [8.73, 6.86, 6.73], [7.82, 0.49, 0.98], [7.07, 4.58, 5.54], [9.22, 8.8, 8.63], [9.86, 9.89, 0.54], [9.2, 6.27, 0.72], [10.33, 1.04, 9.88], [9.2, 3.2, 0.43], [10.86, 4.03, 2.31], [5.79, 0.7, 3.4], [1.01, 5.27, 10.9], [5.09, 4.34, 7.97]], "O": [[4.07, 8.19, 9.42], [2.63, 0.91, 5.87], [10.75, 9.54, 7.94], [7.68, 9.53, 9.01], [9.03, 6.93, 8.49], [0.48, 10.19, 5.28], [9.69, 7.49, 1.83], [3.07, 1.75, 0.1], [6.42, 1.16, 8.33], [10.05, 6.37, 5.77], [3.89, 2.99, 8.13], [8.82, 0.14, 5.76], [4.32, 5.74, 7.18], [7.71, 2.31, 0.65], [0.69, 0.21, 10.3], [10.42, 2.75, 10.37], [6.83, 7.97, 2.63], [10.09, 2.48, 1.99], [1.05, 4.38, 1.21], [8.82, 8.6, 6.71], [6.07, 3.63, 6.68], [1.86, 8.02, 7.78], [2.83, 3.2, 4.51], [10.49, 5.88, 10.63], [8.45, 3.5, 5.42], [9.38, 0.37, 0.05], [4.95, 10.34, 3.21], [7.44, 0.8, 2.73], [4.2, 9.15, 6.64], [1.41, 4.31, 9.48], [5.69, 4.7, 9.53], [0.32, 4.68, 3.79], [0.06, 2.03, 5.24], [6.13, 4.49, 1.11], [6.37, 4.76, 3.97], [1.84, 1.21, 2.97], [8.3, 9.8, 1.37], [5.94, 1.29, 5.07], [1.41, 5.16, 6.49], [5.11, 2.11, 2.53], [6.67, 0.1, 10.84], [4.6, 7.41, 0.88], [0.48, 1.87, 8.25], [2.64, 10.54, 8.69], [9.19, 9.19, 4.0], [2.34, 9.18, 0.41], [10.08, 8.85, 10.32], [4.68, 7.55, 4.23], [8.34, 4.35, 10.25], [6.64, 9.17, 5.18], [7.23, 6.12, 6.37], [3.42, 5.14, 2.67], [1.99, 6.7, 10.59], [0.02, 10.09, 1.68], [7.64, 6.65, 0.0], [9.11, 0.8, 8.59], [10.09, 4.39, 8.05], [1.6, 7.62, 4.41], [9.28, 4.72, 1.58]], "Sr": [[0.88, 7.84, 2.15], [5.54, 2.26, 10.55], [10.13, 0.41, 3.47], [6.39, 8.75, 11.02], [2.91, 9.87, 4.77]], "Y": [[2.29, 5.52, 4.5], [2.4, 5.91, 8.19], [10.6, 4.24, 5.76], [5.44, 7.51, 6.25], [3.13, 3.06, 2.17], [1.82, 0.08, 1.04], [0.99, 9.21, 9.59], [5.31, 6.13, 2.46], [4.24, 2.31, 5.98], [2.48, 1.47, 9.12], [7.53, 1.71, 6.58], [7.13, 3.19, 2.63], [0.22, 8.18, 6.02], [10.84, 0.33, 6.78]]}}, "density": {"method": "The volume that VASP's r²SCAN+rVV10 gave after the learned potential's quench.", "known_error": "It was 4% from the measured density (root mean square) in 45 oxide glasses and dense films.", "g_per_cm3": 3.85}, "thermal_conductivity": {"method": "Calculated by the harmonic theory of Allen and Feldman, in r²SCAN+rVV10 without spin, by our plane-wave PAW DFT code. That relaxed the cell's atoms again at its volume, to 0.003 eV/Å, and found its force constants by perturbation theory, at 500 eV and Γ. They were interpolated to 4×4×4 wavevectors, with the long-ranged forces of the Born charges. A mode's diffusivity sums its couplings to the others by the heat flux, and we gave that sum's delta function a Gaussian's standard deviation of 1.2 meV, which is four spacings of the lower half of the modes. The modes have Bose–Einstein statistics, and the structure is frozen at every temperature. Anharmonicity, the long free paths of sound waves, any electrons' heat and a film's interfaces are left out.", "known_error": "It usually reads low, and it failed its check on films. For about 55 bulk oxide glasses at room temperature, it gave a median 0.8 of the measured value, and 0.65 to 1.1 for eight in ten. About a quarter of those were measured as diffusivities, which we multiplied by our own heat capacities. For 19 oxide and nitride films the median was 0.8 too, but that range was 0.5 to 1.6, and it predicted the changes between one laboratory's films no better than assuming none. In–Zn and In–Ga–Zn oxides read 0.45 to 0.75, and no oxide of Hf or Zr could be checked. Other temperatures are nearly unchecked, and the cold values can be much lower still, as Si₃N₄'s was at 100 K.", "at_300_k_w_per_m_k": 0.807, "along_x_y_and_z_at_300_k_w_per_m_k": [0.732, 0.821, 0.87], "by_temperature_w_per_m_k": {"100 K": 0.419, "150 K": 0.571, "200 K": 0.678, "250 K": 0.753, "300 K": 0.807, "400 K": 0.876, "500 K": 0.915, "600 K": 0.939}}, "dielectric_response": {"method": "Perturbation theory in r²SCAN+rVV10 by our DFT code, on a shifted 2×2×2 mesh, with the ions' part from the harmonic modes at Γ. One soft mode can dominate that part in a cell.", "known_error": "These weren't themselves checked against measurements. In 356 oxide cells both constants were a median 2% above those of a method in VASP, whose static constant erred by about 25% against measured oxides. That one was 1.6 to 1.8 times too high for five of nine films with much La or Zr, and only 0.4 to 0.6 of the four highest measured constants, those of Nb₂O₅, SrTa₂O₆, LaLuO₃ and a bismuth borate.", "electronic_dielectric_constant": 3.08, "static_dielectric_constant": 10.8, "mean_born_charges_e": {"Al": 2.59, "O": -2.02, "Sr": 2.46, "Y": 3.55}}, "run_times": ["r²SCAN+rVV10 relaxation, perturbation theory with a field and Allen–Feldman sums in our DFT code (100 atoms): 497 s on 16 vCPUs (AMD EPYC)."]}